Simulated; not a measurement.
{"formula": "YBi", "space_group": "Fm-3m", "property": "pair of antisites", "of": {"defect": "Bi and Y on each other's sites", "charge": 0}, "method": {"name": "r²SCAN+rVV10 supercell, relaxed in a fixed cell", "program": "dft", "known_error": "It wasn't checked against measurement; in our tests larger cells changed it by up to 0.52 eV, and may change it by more where the two atoms aren't neighbours or leave their sites."}, "notes": ["The values leave out spin–orbit coupling."], "caution": "Some of these results are doubtful; see the notes after them.", "structure": {"cell": {"a": 6.293}, "sites": [["Y", "4a", 0, 0, 0], ["Bi", "4b", 0.5, 0.5, 0.5]], "relaxed_in": "r²SCAN+rVV10", "starting_structure": "a calculated one from the Materials Project"}, "values": {"energy_to_exchange_two_nearby_atoms_eV": null}, "ground_state": {"method": "r²SCAN+rVV10", "program": "dft", "energy_above_hull_meV_per_atom": 0, "magnetic_order": "none"}, "notes_on_the_results": {"notes": ["Its energy isn't settled. Of the 26 atoms over 5.4 Å away, it moves 1 by more than the 0.5 Å that is allowed. The largest such move is Y's 0.60 Å, so the supercell may be too small for it, or the crystal unstable. In a supercell of 54 atoms that repeats every 13.3 Å, the calculation gave 7.04 eV for the exchange of Bi–Y (3.15 Å). A lone swap's energy in this crystal may be very different, so nothing here counts as a value. A learned potential (PET-OMat) gave DFT its first guess.", "The remaining notes are on the crystal's structure and ground state.", "Spin–orbit coupling takes the ground state's density of states at the Fermi level from 0.11 to 0.15 per eV per atom."]}, "run_times": {"this_property": ["The learned potential PET-OMat, relaxations of a supercell with an antisite pair (54 atoms, 1 defect position): 47 s on 16 vCPUs (AMD EPYC).", "r²SCAN+rVV10 relaxation in a fixed cell, 3 runs (54 atoms, 2×2×2 k-mesh, 6 steps): 23 to 31 s each on 16 vCPUs (AMD EPYC), summing to 78 s.", "r²SCAN+rVV10 single point, 2 runs (2 atoms): 4 s (6×6×6 k-mesh) and 6 s (15×15×15 k-mesh) on 4 vCPUs (AMD EPYC).", "r²SCAN+rVV10 single point (54 atoms, 5×5×5 k-mesh): 2.1 min on 16 vCPUs (AMD EPYC).", "Together these used 68 vCPU-minutes.", "Its runs, timed or not, include those on the perfect crystal."]}}